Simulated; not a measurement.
{"material": "amorphous SiO₂ on Ge₇Sn", "family": "amorphous insulators on silicon, germanium and other cubic channels", "design": {"channel": "Ge7Sn", "host": "Si", "guest": null, "share": 0.3, "nitrogen": 0}, "what": "one periodic stack of amorphous SiO₂ and Ge₇Sn(001), with two interfaces", "formula": "Sn12Ge76O114Si49", "method": "A stack is periodic, with two abrupt interfaces on Ge₇Sn(001), and has no native oxide, interlayer, hydrogen or fixed charge. The insulator has just enough extra anions to take the electrons of the faces' cut bonds. The channel is an unstrained, ordered cell of eight atoms, and not a random alloy. The insulator was melted and quenched between the faces by the learned potential PET-MAD, with every mass set to 25 u, under restraints that keep the channel whole, its back bonds free of anions, the anions apart and the film unpolarised. Then r²SCAN relaxed it for up to about eight steps at one k-point, with the channel's inner planes held, and lined up the two sides by the potentials at their atoms. The insulator's edges are medians over 6 cells of the glass alone, which PET-MAD quenched and r²SCAN relaxed. They are from PBE0 with 1/ε∞ of exact exchange, in one snapshot of PET-MAD's zero-point and 300 K vibrations. The channel's edges are HSE06's at r²SCAN's lattice, with the valence edge raised as spin–orbit coupling raises r²SCAN's. The code is our DFT code, but for the channel's lattice and spin–orbit shift and the glass's ε∞, which are VASP's.", "check_against_measurements": {"summary": "This method failed its check, against internal photoemission from one group on 12 channels and photoemission from seven groups on silicon. Between channels, a change in the insulator's conduction edge over the channel's valence edge was 0.68 eV off (root mean square), where 0.5 was allowed and predicting no change gives 0.70. A change of insulator was 0.69 eV off for electrons, against 0.64, and 0.87 for holes, against 0.92. Without silica, both were about twice as far off as predicting no change. Against internal photoemission, the conduction edges of insulators other than silica lay 0.5 eV too low on silicon, on average, and 0.5 eV too high on germanium. Barriers for holes were 0.7 eV too high on average, and Al₂O₃'s and HfO₂'s on silicon 0.9 to 2.3 eV too high. Nine of the alloy channels weren't compared, SiGe among them. The channel's gap, which the barrier for electrons subtracts, is unchecked, as are the density, the permittivity and the bonds.", "properties": {}}, "caveats": ["The potential feels no long-range field, and it sets where the ions near the interface end up, and so the interface's dipole. Melting eight pairs again in r²SCAN moved their mean barriers by up to 0.7 eV, and the standard errors leave that out.", "A stack has a gap if r²SCAN gives it over 0.3 eV at its one k-point. The others are averaged in, and the mean is unsound if they are the majority.", "By our own rule, a cell is partly crystallised if its cations' strongest Bragg peak is over half a perfect crystal's. Glassy ones have 0.15 to 0.4 of it, and some lie between.", "The hybrid's gaps of these glasses can miss those of real films by about 2 eV either way. Silica's is 9.9 eV against a measured 8.9 (Afanas'ev and Stesmans, 2000)."], "caution": "Some of these results are doubtful; see the notes after them.", "this_stack": {"electron_barrier_ev": 4.508, "hole_barrier_ev": 5.303, "r2scan_gap_at_one_k_point_ev": 0.456}, "mean_of_all_stacks": {"electron_barrier_ev": 4.811, "hole_barrier_ev": 5.0, "percent_with_a_gap": 50.0}, "partly_crystallised": false, "strongest_bragg_peak_of_the_cations": 0.204, "mean_atom_of_the_channel_faces": {"bonds_to_insulator_anions": 2.0, "bonds_to_insulator_cations": 0.062, "bonds_along_the_face": 0.125, "share_with_under_four_bonds": 0.125}, "largest_force_left_ev_angstrom": 0.079, "quench_ps": 13.8, "structure_from_learned_potential": {"lattice_angstrom": [[11.592, 0.0, 0.0], [0.0, 11.592, 0.0], [0.0, 0.0, 32.711]], "sites_fractional": [["Ge", 0.0579, 0.0665, 0.4402], ["Ge", 0.218, 0.2218, 0.4434], ["Ge", 0.0478, 0.5284, 0.4448], ["Ge", 0.2185, 0.7788, 0.4537], ["Ge", 0.5692, 0.9611, 0.4531], ["Ge", 0.7149, 0.1753, 0.4549], ["Ge", 0.5072, 0.5172, 0.4379], ["Ge", 0.7856, 0.73, 0.4612], ["Ge", 0.1407, 0.3783, 0.3997], ["Sn", 0.4003, 0.1418, 0.404], ["Ge", 0.1301, 0.9003, 0.3997], ["Sn", 0.367, 0.6611, 0.404], ["Ge", 0.6419, 0.3741, 0.4045], ["Sn", 0.8805, 0.1434, 0.3989], ["Ge", 0.6613, 0.8432, 0.401], ["Sn", 0.8871, 0.6218, 0.4005], ["Ge", 0.0112, 0.2685, 0.3531], ["Ge", 0.2645, 0.0056, 0.3559], ["Ge", 0.0087, 0.7644, 0.356], ["Ge", 0.2578, 0.5085, 0.356], ["Ge", 0.5166, 0.2697, 0.3542], ["Ge", 0.7535, 0.9965, 0.3564], ["Ge", 0.5104, 0.7597, 0.3547], ["Ge", 0.7487, 0.4972, 0.3557], ["Ge", 0.125, 0.125, 0.3115], ["Ge", 0.375, 0.375, 0.3115], ["Ge", 0.125, 0.625, 0.3115], ["Ge", 0.375, 0.875, 0.3115], ["Ge", 0.625, 0.125, 0.3115], ["Ge", 0.875, 0.375, 0.3115], ["Ge", 0.625, 0.625, 0.3115], ["Ge", 0.875, 0.875, 0.3115], ["Ge", 0.0041, 0.9959, 0.2687], ["Ge", 0.2459, 0.2541, 0.2687], ["Ge", 0.0041, 0.4959, 0.2687], ["Ge", 0.2459, 0.7541, 0.2687], ["Ge", 0.5041, 0.9959, 0.2687], ["Ge", 0.7459, 0.2541, 0.2687], ["Ge", 0.5041, 0.4959, 0.2687], ["Ge", 0.7459, 0.7541, 0.2687], ["Ge", 0.125, 0.375, 0.223], ["Sn", 0.375, 0.125, 0.223], ["Ge", 0.125, 0.875, 0.223], ["Sn", 0.375, 0.625, 0.223], ["Ge", 0.625, 0.375, 0.223], ["Sn", 0.875, 0.125, 0.223], ["Ge", 0.625, 0.875, 0.223], ["Sn", 0.875, 0.625, 0.223], ["Ge", 0.0041, 0.2541, 0.1772], ["Ge", 0.2459, 0.9959, 0.1772], ["Ge", 0.0041, 0.7541, 0.1772], ["Ge", 0.2459, 0.4959, 0.1772], ["Ge", 0.5041, 0.2541, 0.1772], ["Ge", 0.7459, 0.9959, 0.1772], ["Ge", 0.5041, 0.7541, 0.1772], ["Ge", 0.7459, 0.4959, 0.1772], ["Ge", 0.125, 0.125, 0.1344], ["Ge", 0.375, 0.375, 0.1344], ["Ge", 0.125, 0.625, 0.1344], ["Ge", 0.375, 0.875, 0.1344], ["Ge", 0.625, 0.125, 0.1344], ["Ge", 0.875, 0.375, 0.1344], ["Ge", 0.625, 0.625, 0.1344], ["Ge", 0.875, 0.875, 0.1344], ["Ge", 0.0001, 0.9984, 0.095], ["Ge", 0.2465, 0.2526, 0.0954], ["Ge", 0.9957, 0.5029, 0.0912], ["Ge", 0.2502, 0.7505, 0.0879], ["Ge", 0.5152, 0.9871, 0.0914], ["Ge", 0.7454, 0.2496, 0.0917], ["Ge", 0.4979, 0.5028, 0.0872], ["Ge", 0.7443, 0.7533, 0.0878], ["Ge", 0.107, 0.3581, 0.0547], ["Sn", 0.4024, 0.146, 0.0535], ["Ge", 0.115, 0.8807, 0.0503], ["Sn", 0.3778, 0.6328, 0.0326], ["Ge", 0.6208, 0.3654, 0.0457], ["Sn", 0.8914, 0.1363, 0.0472], ["Ge", 0.6298, 0.8781, 0.0384], ["Sn", 0.8683, 0.6234, 0.0388], ["Ge", 0.0069, 0.268, 0.9926], ["Ge", 0.2512, 0.0131, 0.0174], ["Ge", 0.9846, 0.7852, 0.9993], ["Ge", 0.2394, 0.456, 0.0084], ["Ge", 0.4831, 0.3162, 0.9883], ["Ge", 0.7837, 0.9925, 0.9993], ["Ge", 0.5197, 0.7623, 0.9798], ["Ge", 0.7685, 0.449, 0.9978], ["O", 0.5345, 0.1048, 0.6252], ["O", 0.6396, 0.5437, 0.8949], ["O", 0.7858, 0.8309, 0.6785], ["O", 0.4451, 0.8793, 0.6213], ["O", 0.7025, 0.2138, 0.5066], ["O", 0.1991, 0.8139, 0.8314], ["O", 0.9032, 0.3404, 0.6402], ["O", 0.2618, 0.2289, 0.5649], ["O", 0.4001, 0.1245, 0.7647], ["O", 0.673, 0.428, 0.5177], ["O", 0.1946, 0.5845, 0.5393], ["Si", 0.0125, 0.1996, 0.8833], ["Si", 0.4199, 0.5434, 0.6746], ["O", 0.9881, 0.5197, 0.7473], ["O", 0.5903, 0.9713, 0.5075], ["Si", 0.1148, 0.0774, 0.8388], ["Si", 0.7038, 0.0972, 0.7386], ["Si", 0.0255, 0.2905, 0.6562], ["Si", 0.2722, 0.8321, 0.739], ["Si", 0.8095, 0.0127, 0.5917], ["Si", 0.7778, 0.3849, 0.6551], ["O", 0.4313, 0.8222, 0.8239], ["Si", 0.5577, 0.7634, 0.8188], ["Si", 0.7779, 0.0858, 0.9095], ["O", 0.145, 0.6444, 0.4496], ["Si", 0.6408, 0.564, 0.5195], ["O", 0.7449, 0.6489, 0.505], ["Si", 0.5906, 0.218, 0.859], ["O", 0.8919, 0.734, 0.6185], ["Si", 0.1011, 0.7532, 0.9107], ["Si", 0.9568, 0.6582, 0.7549], ["O", 0.1596, 0.895, 0.758], ["O", 0.0673, 0.3181, 0.9014], ["O", 0.3081, 0.8958, 0.9876], ["O", 0.0968, 0.0843, 0.8893], ["O", 0.8832, 0.1779, 0.9007], ["O", 0.1699, 0.5857, 0.7023], ["Si", 0.2085, 0.6836, 0.6698], ["O", 0.2326, 0.8041, 0.693], ["O", 0.9035, 0.3831, 0.0029], ["Si", 0.7692, 0.7882, 0.632], ["O", 0.3122, 0.0607, 0.6136], ["O", 0.8407, 0.8578, 0.754], ["O", 0.7545, 0.0428, 0.7812], ["O", 0.1798, 0.4908, 0.8199], ["O", 0.0442, 0.8132, 0.5662], ["O", 0.3784, 0.4594, 0.5326], ["Si", 0.8636, 0.8396, 0.8792], ["O", 0.117, 0.6936, 0.6324], ["O", 0.4916, 0.2873, 0.504], ["O", 0.1658, 0.0151, 0.5525], ["O", 0.547, 0.645, 0.7927], ["O", 0.7327, 0.1267, 0.5912], ["Si", 0.2186, 0.5565, 0.8617], ["O", 0.9731, 0.9524, 0.6967], ["O", 0.1974, 0.8324, 0.5038], ["O", 0.607, 0.5866, 0.5667], ["O", 0.383, 0.492, 0.7829], ["O", 0.3306, 0.437, 0.684], ["Si", 0.6141, 0.3043, 0.5277], ["O", 0.6682, 0.1193, 0.8809], ["O", 0.974, 0.7299, 0.7123], ["O", 0.6606, 0.2747, 0.8216], ["O", 0.2613, 0.4438, 0.5982], ["O", 0.9034, 0.037, 0.6277], ["O", 0.6351, 0.7055, 0.9496], ["O", 0.8597, 0.9963, 0.5463], ["O", 0.4024, 0.0434, 0.684], ["O", 0.2597, 0.2891, 0.4904], ["Si", 0.6833, 0.3327, 0.7781], ["O", 0.444, 0.8149, 0.9356], ["Si", 0.308, 0.5403, 0.5645], ["Si", 0.1944, 0.3594, 0.9177], ["O", 0.5938, 0.4338, 0.7665], ["O", 0.326, 0.6379, 0.8486], ["Si", 0.2772, 0.0906, 0.5673], ["O", 0.416, 0.9375, 0.4676], ["O", 0.6382, 0.8524, 0.7942], ["O", 0.5761, 0.3224, 0.8915], ["O", 0.2622, 0.4535, 0.8907], ["O", 0.7304, 0.4037, 0.9474], ["O", 0.0961, 0.3845, 0.6815], ["Si", 0.0152, 0.7082, 0.5982], ["O", 0.7373, 0.8973, 0.6034], ["O", 0.4688, 0.1649, 0.842], ["O", 0.8173, 0.6202, 0.7586], ["O", 0.3483, 0.3456, 0.0107], ["O", 0.7772, 0.0309, 0.4672], ["Si", 0.3872, 0.794, 0.5854], ["O", 0.3898, 0.4237, 0.4517], ["O", 0.2492, 0.0854, 0.8248], ["O", 0.3855, 0.0536, 0.538], ["Si", 0.2683, 0.4173, 0.791], ["O", 0.4491, 0.1838, 0.9627], ["O", 0.7921, 0.0843, 0.7], ["Si", 0.849, 0.4854, 0.7447], ["Si", 0.4536, 0.9484, 0.5169], ["O", 0.1108, 0.2618, 0.6187], ["O", 0.6772, 0.2325, 0.744], ["O", 0.8858, 0.8896, 0.9793], ["Si", 0.6675, 0.6802, 0.9018], ["O", 0.124, 0.6329, 0.8861], ["Si", 0.4277, 0.0173, 0.6363], ["Si", 0.7663, 0.9055, 0.7917], ["O", 0.485, 0.5774, 0.7171], ["O", 0.2218, 0.1164, 0.9776], ["O", 0.5175, 0.5205, 0.6398], ["O", 0.2549, 0.8332, 0.5835], ["O", 0.602, 0.7448, 0.865], ["Si", 0.1616, 0.8737, 0.5497], ["O", 0.0194, 0.7345, 0.7907], ["O", 0.5839, 0.0303, 0.7293], ["O", 0.5709, 0.1126, 0.4375], ["Si", 0.3261, 0.8907, 0.938], ["O", 0.7395, 0.0826, 0.9575], ["Si", 0.0698, 0.5175, 0.5398], ["Si", 0.1832, 0.3301, 0.5845], ["Si", 0.632, 0.1993, 0.6126], ["Si", 0.0981, 0.8505, 0.7996], ["O", 0.664, 0.6978, 0.6315], ["Si", 0.3235, 0.1423, 0.9439], ["O", 0.0567, 0.7241, 0.9568], ["O", 0.9986, 0.175, 0.6823], ["O", 0.8195, 0.9565, 0.9003], ["O", 0.2046, 0.3926, 0.7486], ["O", 0.171, 0.4227, 0.9609], ["O", 0.0015, 0.0174, 0.4876], ["O", 0.3812, 0.6512, 0.5807], ["O", 0.6832, 0.2791, 0.6501], ["Si", 0.5025, 0.539, 0.7647], ["O", 0.8109, 0.3905, 0.7779], ["O", 0.2193, 0.8283, 0.9153], ["Si", 0.3771, 0.3643, 0.4965], ["O", 0.5904, 0.2858, 0.5761], ["O", 0.0005, 0.8219, 0.8863], ["O", 0.7968, 0.441, 0.7008], ["O", 0.0325, 0.1938, 0.833], ["O", 0.8343, 0.862, 0.8316], ["Si", 0.8719, 0.9721, 0.4982], ["Si", 0.3159, 0.7471, 0.8182], ["O", 0.3887, 0.9067, 0.743], ["Si", 0.9148, 0.0653, 0.6763], ["O", 0.5402, 0.5861, 0.4857], ["O", 0.2981, 0.721, 0.7691], ["O", 0.3082, 0.2958, 0.8103], ["O", 0.0466, 0.9688, 0.8186], ["O", 0.448, 0.8306, 0.5427], ["Si", 0.3583, 0.166, 0.8105], ["Si", 0.4445, 0.0299, 0.7311], ["O", 0.9958, 0.5883, 0.5733], ["O", 0.2776, 0.2476, 0.9164], ["O", 0.0049, 0.5109, 0.4962], ["O", 0.3393, 0.647, 0.6568], ["Si", 0.2003, 0.449, 0.704], ["O", 0.7361, 0.4847, 0.6239], ["O", 0.3464, 0.0207, 0.9202], ["Si", 0.6136, 0.4274, 0.9207], ["O", 0.0905, 0.3841, 0.5527], ["Si", 0.8936, 0.8438, 0.7091], ["Si", 0.6292, 0.5707, 0.6154], ["O", 0.801, 0.7233, 0.8966], ["O", 0.8667, 0.8355, 0.4869], ["O", 0.5068, 0.4347, 0.9538]]}, "structure_after_r2scan": {"lattice_angstrom": [[11.592, 0.0, 0.0], [0.0, 11.592, 0.0], [0.0, 0.0, 32.711]], "sites_fractional": [["Ge", 0.0538, 0.0555, 0.441], ["Ge", 0.2148, 0.2074, 0.4429], ["Ge", 0.0462, 0.5128, 0.4425], ["Ge", 0.2157, 0.7632, 0.4511], ["Ge", 0.5654, 0.9478, 0.4517], ["Ge", 0.7196, 0.1506, 0.4558], ["Ge", 0.5077, 0.5063, 0.4363], ["Ge", 0.7878, 0.7089, 0.4621], ["Ge", 0.1423, 0.3669, 0.3983], ["Sn", 0.396, 0.1378, 0.4019], ["Ge", 0.1298, 0.8937, 0.3999], ["Sn", 0.3707, 0.6529, 0.4039], ["Ge", 0.6479, 0.3702, 0.4044], ["Sn", 0.8797, 0.1352, 0.399], ["Ge", 0.6598, 0.8363, 0.3996], ["Sn", 0.8874, 0.6121, 0.3987], ["Ge", 0.007, 0.2643, 0.3528], ["Ge", 0.2609, 0.0026, 0.3551], ["Ge", 0.0071, 0.7632, 0.3559], ["Ge", 0.2553, 0.505, 0.3558], ["Ge", 0.5181, 0.2697, 0.3543], ["Ge", 0.7502, 0.9932, 0.3559], ["Ge", 0.5072, 0.7578, 0.3538], ["Ge", 0.7437, 0.4939, 0.354], ["Ge", 0.125, 0.125, 0.3115], ["Ge", 0.375, 0.375, 0.3115], ["Ge", 0.125, 0.625, 0.3115], ["Ge", 0.375, 0.875, 0.3115], ["Ge", 0.625, 0.125, 0.3115], ["Ge", 0.875, 0.375, 0.3115], ["Ge", 0.625, 0.625, 0.3115], ["Ge", 0.875, 0.875, 0.3115], ["Ge", 0.0041, 0.9959, 0.2687], ["Ge", 0.2459, 0.2541, 0.2687], ["Ge", 0.0041, 0.4959, 0.2687], ["Ge", 0.2459, 0.7541, 0.2687], ["Ge", 0.5041, 0.9959, 0.2687], ["Ge", 0.7459, 0.2541, 0.2687], ["Ge", 0.5041, 0.4959, 0.2687], ["Ge", 0.7459, 0.7541, 0.2687], ["Ge", 0.125, 0.375, 0.223], ["Sn", 0.375, 0.125, 0.223], ["Ge", 0.125, 0.875, 0.223], ["Sn", 0.375, 0.625, 0.223], ["Ge", 0.625, 0.375, 0.223], ["Sn", 0.875, 0.125, 0.223], ["Ge", 0.625, 0.875, 0.223], ["Sn", 0.875, 0.625, 0.223], ["Ge", 0.0041, 0.2541, 0.1772], ["Ge", 0.2459, 0.9959, 0.1772], ["Ge", 0.0041, 0.7541, 0.1772], ["Ge", 0.2459, 0.4959, 0.1772], ["Ge", 0.5041, 0.2541, 0.1772], ["Ge", 0.7459, 0.9959, 0.1772], ["Ge", 0.5041, 0.7541, 0.1772], ["Ge", 0.7459, 0.4959, 0.1772], ["Ge", 0.125, 0.125, 0.1344], ["Ge", 0.375, 0.375, 0.1344], ["Ge", 0.125, 0.625, 0.1344], ["Ge", 0.375, 0.875, 0.1344], ["Ge", 0.625, 0.125, 0.1344], ["Ge", 0.875, 0.375, 0.1344], ["Ge", 0.625, 0.625, 0.1344], ["Ge", 0.875, 0.875, 0.1344], ["Ge", 0.9997, 0.9961, 0.0946], ["Ge", 0.2376, 0.2599, 0.0979], ["Ge", 0.9957, 0.5014, 0.0905], ["Ge", 0.2522, 0.7448, 0.0877], ["Ge", 0.5184, 0.9913, 0.0888], ["Ge", 0.7499, 0.2439, 0.0926], ["Ge", 0.5007, 0.4983, 0.0874], ["Ge", 0.7412, 0.7535, 0.0872], ["Ge", 0.0946, 0.3471, 0.0541], ["Sn", 0.3661, 0.1288, 0.0556], ["Ge", 0.1062, 0.8652, 0.0513], ["Sn", 0.3734, 0.615, 0.0317], ["Ge", 0.6255, 0.3579, 0.0477], ["Sn", 0.8938, 0.1345, 0.0465], ["Ge", 0.6276, 0.8742, 0.0356], ["Sn", 0.8601, 0.6163, 0.0385], ["Ge", 0.0012, 0.2611, 0.99], ["Ge", 0.2343, 0.9913, 0.015], ["Ge", 0.9795, 0.7718, 0.9993], ["Ge", 0.2469, 0.4267, 0.0117], ["Ge", 0.4906, 0.29, 0.992], ["Ge", 0.7866, 0.9856, 0.9997], ["Ge", 0.5153, 0.7436, 0.9807], ["Ge", 0.7659, 0.4382, 0.9979], ["O", 0.527, 0.0849, 0.6233], ["O", 0.6273, 0.5207, 0.8969], ["O", 0.7792, 0.8089, 0.6773], ["O", 0.4381, 0.8595, 0.6185], ["O", 0.6985, 0.1955, 0.5064], ["O", 0.1919, 0.7857, 0.8297], ["O", 0.8986, 0.3185, 0.6379], ["O", 0.2531, 0.2075, 0.5621], ["O", 0.3978, 0.0982, 0.7633], ["O", 0.6631, 0.41, 0.5159], ["O", 0.1877, 0.5634, 0.5369], ["Si", 0.0212, 0.1738, 0.8834], ["Si", 0.4125, 0.5186, 0.6731], ["O", 0.9814, 0.4957, 0.7456], ["O", 0.5828, 0.9532, 0.5064], ["Si", 0.1169, 0.0501, 0.8378], ["Si", 0.6964, 0.0713, 0.7378], ["Si", 0.0199, 0.2669, 0.6541], ["Si", 0.265, 0.8058, 0.7371], ["Si", 0.8012, 0.9876, 0.5906], ["Si", 0.7724, 0.3611, 0.6526], ["O", 0.4241, 0.7981, 0.8217], ["Si", 0.5501, 0.7376, 0.8181], ["Si", 0.7817, 0.0658, 0.908], ["O", 0.1387, 0.6313, 0.4488], ["Si", 0.6355, 0.5469, 0.5184], ["O", 0.7442, 0.629, 0.5057], ["Si", 0.5896, 0.1966, 0.8582], ["O", 0.886, 0.7126, 0.6172], ["Si", 0.0978, 0.7307, 0.9104], ["Si", 0.9485, 0.6337, 0.7531], ["O", 0.1528, 0.8682, 0.7565], ["O", 0.0821, 0.2883, 0.9025], ["O", 0.2986, 0.8752, 0.9869], ["O", 0.1006, 0.055, 0.8884], ["O", 0.89, 0.155, 0.8994], ["O", 0.1617, 0.5604, 0.6998], ["Si", 0.2009, 0.6586, 0.6675], ["O", 0.2241, 0.7785, 0.6911], ["O", 0.9074, 0.3863, 0.9967], ["Si", 0.7626, 0.7647, 0.6309], ["O", 0.3049, 0.0423, 0.6122], ["O", 0.8329, 0.8322, 0.753], ["O", 0.7474, 0.0173, 0.7805], ["O", 0.1766, 0.4639, 0.8204], ["O", 0.0378, 0.7909, 0.564], ["O", 0.3774, 0.4453, 0.5299], ["Si", 0.8582, 0.8156, 0.8784], ["O", 0.1104, 0.6699, 0.63], ["O", 0.4839, 0.2664, 0.5032], ["O", 0.1557, 0.995, 0.5523], ["O", 0.5404, 0.6201, 0.7914], ["O", 0.7245, 0.1016, 0.589], ["Si", 0.2176, 0.5315, 0.8617], ["O", 0.9661, 0.9294, 0.6962], ["O", 0.1928, 0.8178, 0.5017], ["O", 0.6005, 0.5678, 0.5658], ["O", 0.3797, 0.4645, 0.7829], ["O", 0.3231, 0.4119, 0.6822], ["Si", 0.6072, 0.2849, 0.5259], ["O", 0.6726, 0.0999, 0.8789], ["O", 0.9663, 0.706, 0.7108], ["O", 0.6569, 0.2594, 0.8215], ["O", 0.256, 0.4224, 0.5949], ["O", 0.893, 0.0111, 0.6272], ["O", 0.6298, 0.6857, 0.9502], ["O", 0.8577, 0.9695, 0.5464], ["O", 0.3978, 0.0194, 0.6822], ["O", 0.2525, 0.2823, 0.4887], ["Si", 0.6776, 0.3093, 0.7767], ["O", 0.4369, 0.7885, 0.9362], ["Si", 0.3021, 0.5209, 0.5618], ["Si", 0.2094, 0.3327, 0.918], ["O", 0.5902, 0.4111, 0.7641], ["O", 0.3227, 0.6138, 0.847], ["Si", 0.2684, 0.0696, 0.5657], ["O", 0.4113, 0.922, 0.4648], ["O", 0.6328, 0.8259, 0.7943], ["O", 0.5718, 0.2967, 0.8922], ["O", 0.2677, 0.4297, 0.8897], ["O", 0.7196, 0.3819, 0.9495], ["O", 0.0896, 0.3564, 0.6816], ["Si", 0.0082, 0.6863, 0.5959], ["O", 0.7279, 0.8726, 0.6021], ["O", 0.4693, 0.1416, 0.8402], ["O", 0.8093, 0.5945, 0.7563], ["O", 0.3565, 0.3116, 0.0179], ["O", 0.7743, 0.0057, 0.4686], ["Si", 0.3798, 0.7746, 0.5825], ["O", 0.3938, 0.4069, 0.4494], ["O", 0.2513, 0.0558, 0.8239], ["O", 0.3754, 0.0315, 0.5363], ["Si", 0.2638, 0.3914, 0.7906], ["O", 0.4466, 0.1512, 0.9708], ["O", 0.7861, 0.0621, 0.6997], ["Si", 0.8429, 0.4604, 0.7422], ["Si", 0.4456, 0.9292, 0.5143], ["O", 0.1055, 0.2426, 0.6166], ["O", 0.666, 0.2055, 0.7441], ["O", 0.8886, 0.8827, 0.9796], ["Si", 0.6578, 0.6576, 0.9022], ["O", 0.1254, 0.6078, 0.8876], ["Si", 0.4208, 0.9967, 0.6341], ["Si", 0.76, 0.8801, 0.791], ["O", 0.4758, 0.5521, 0.716], ["O", 0.2159, 0.0964, 0.9748], ["O", 0.5111, 0.4968, 0.6386], ["O", 0.2476, 0.8135, 0.5814], ["O", 0.5903, 0.718, 0.8648], ["Si", 0.1541, 0.854, 0.5476], ["O", 0.0109, 0.7096, 0.7892], ["O", 0.5788, 0.0014, 0.7277], ["O", 0.576, 0.099, 0.4371], ["Si", 0.3217, 0.8673, 0.9377], ["O", 0.7435, 0.0689, 0.9558], ["Si", 0.0624, 0.4972, 0.5372], ["Si", 0.1761, 0.3097, 0.5816], ["Si", 0.6258, 0.177, 0.6103], ["Si", 0.0913, 0.8246, 0.7981], ["O", 0.6589, 0.6726, 0.6317], ["Si", 0.3279, 0.1171, 0.945], ["O", 0.0536, 0.7094, 0.957], ["O", 0.9917, 0.1509, 0.6797], ["O", 0.8193, 0.9345, 0.8995], ["O", 0.1992, 0.3721, 0.748], ["O", 0.1955, 0.3933, 0.9618], ["O", 0.9989, 0.0023, 0.488], ["O", 0.3733, 0.6319, 0.5791], ["O", 0.6794, 0.2544, 0.6481], ["Si", 0.4964, 0.5141, 0.7633], ["O", 0.8065, 0.3638, 0.7751], ["O", 0.2148, 0.8087, 0.9137], ["Si", 0.3748, 0.3497, 0.4939], ["O", 0.5857, 0.266, 0.5745], ["O", 0.9948, 0.7924, 0.8848], ["O", 0.7908, 0.4166, 0.6983], ["O", 0.0398, 0.1702, 0.833], ["O", 0.8299, 0.8386, 0.8307], ["Si", 0.8723, 0.9496, 0.4981], ["Si", 0.3096, 0.7215, 0.8162], ["O", 0.3811, 0.8812, 0.7407], ["Si", 0.9073, 0.0413, 0.6753], ["O", 0.5379, 0.5757, 0.4845], ["O", 0.2916, 0.6947, 0.7672], ["O", 0.3027, 0.2678, 0.8087], ["O", 0.0442, 0.9446, 0.8174], ["O", 0.4387, 0.8098, 0.5393], ["Si", 0.3576, 0.1397, 0.8091], ["Si", 0.4392, 0.0035, 0.7291], ["O", 0.9882, 0.5669, 0.571], ["O", 0.2973, 0.2242, 0.9157], ["O", 0.9981, 0.4926, 0.4935], ["O", 0.3322, 0.622, 0.6553], ["Si", 0.1936, 0.4243, 0.7028], ["O", 0.7292, 0.4604, 0.6216], ["O", 0.3505, 0.9968, 0.9208], ["Si", 0.6041, 0.4027, 0.9221], ["O", 0.0819, 0.3638, 0.5505], ["Si", 0.8865, 0.8204, 0.708], ["Si", 0.6226, 0.5476, 0.6141], ["O", 0.7908, 0.7018, 0.8959], ["O", 0.8731, 0.8132, 0.4863], ["O", 0.4959, 0.4035, 0.955]]}, "definitions": "The barrier for holes is the channel's valence edge less the insulator's, and that for electrons is the insulator's conduction edge less the channel's. By our own rule, the glass's valence edge passes over one filled level for every 20 anions, which in oxides usually puts it 0.2 to 0.7 eV under the highest, and with nitrogen can put it further. Its conduction edge passes over up to as many empty levels that are spread over fewer than ten atoms.", "notes_on_the_results": {"caveats": ["The channel has next to no gap in this calculation, and any that the real one has would lower the barrier for electrons."]}, "run_times": ["r²SCAN and HSE06 on the channel's crystal in our DFT code (8 atoms): 55 s on 16 vCPUs (Intel Xeon).", "melt, quench and vibrations of the glass with PET-MAD, 6 runs (117 atoms): 2,438 to 2,602 s each on 4 vCPUs (AMD EPYC).", "r²SCAN relaxation of the glass in our DFT code, 6 runs (117 atoms): 114 to 294 s each on 16 vCPUs (AMD EPYC, Intel Xeon).", "levels of the glass in our DFT code, once with HSE06 and twice with dielectric-dependent PBE0, 6 runs (117 atoms): 205 to 374 s each on 16 vCPUs (AMD EPYC, Intel Xeon).", "melt and quench of the insulator on the channel with PET-MAD, 10 runs (251 atoms): 525 to 2,206 s each on 16 vCPUs (AMD EPYC, Intel Xeon).", "r²SCAN relaxation of the stack in our DFT code, 10 runs (251 atoms): 273 to 662 s each on 16 vCPUs (AMD EPYC, Intel Xeon)."]}